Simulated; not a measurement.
{"formula": "MoS2", "space_group": "R3m", "property": "a dopant's or impurity's charge states, levels and formation energy", "of": {"defect": "C on S's site", "site": ["S", "3a", 0, 0, 0.2497]}, "series": ["Guests on S's site in MoS2 (R3m)", "C on S's site in different crystals"], "results": {"r²SCAN+rVV10": {"method": {"name": "r²SCAN+rVV10 supercell at one k-point, searched from several starting structures in PBEsol, corrected for its size, and set against HSE06's band edges, with the energies of the states that are stable or nearly so from a larger supercell of 96 atoms at four k-points", "program": "VASP 6.6.1 for the supercells and the alignment of the band edges, and our DFT code for the host's permittivities, gap in HSE06 and competing phases, with our own scripts for the search, the relaxations and the size correction", "known_error": "As it's run here, against 16 measured levels of s and p elements on a site (12 in Si or Ge), this method was 0.09 eV off on average, or 7% of the gap (34% at worst), where guessing mid-gap is 31% off. That passed our mark. It gave no value for 2 more. The tests of the method as it's run here weren't blind: the calculation, and our rules for which values count, were refined after results on those cases had been seen, though nothing was fitted to them. Formation energies were checked only for 8 interstitial 3d metals in Si, and were 0.43 eV (16%) from measured ones on average, and mostly too low.", "formation_energies": "They are VASP's, all raised by 0.03 eV, which is our DFT code's difference from it on single points at a charge of −1, each with its own elements. That is because VASP's PAW files here are lighter."}, "values": {"host_band_gap_in_HSE06_eV": 1.43, "stable_charges": [0, -1, -2], "further_charges_may_be_stable": true, "transition_levels": [{"charges": "0/-1", "above_valence_band_eV": 0.64, "below_conduction_band_eV": 0.78}, {"charges": "-1/-2", "above_valence_band_eV": 1.31, "below_conduction_band_eV": 0.11}], "formation_energy_with_fermi_level_at_valence_band_top_eV": {"0": 2.57, "-1": 3.21, "-2": 4.53}, "formation_energy_with_fermi_level_in_mid_gap_eV": 2.5, "growth_for_these_energies": {"favours_the_defect": "most", "chemical_potentials_from_elements_at_0_K_eV": {"C": 0.0, "S": -1.3}, "in_equilibrium_with": ["elemental C", "solid MoC from the Materials Project"]}, "unpaired_electrons": {"0": 0, "-1": 1, "-2": 0}, "capture_of_a_carrier": {"check_of_the_relaxation_energy": {"method": "r²SCAN+rVV10 in VASP, on its own structures, corrected for each cell's size", "in_the_first_supercell_at_one_k_point_eV": 0.17, "in_96_atoms_with_four_k_points_eV": 0.13}, "charge_before": 0, "captures": "electron", "zero_phonon_line_eV": 0.78, "relaxation_energy_eV": 0.17, "mean_phonon_energy_meV": 52, "huang_rhys_factor": 3.3, "classical_barrier_to_nonradiative_capture_eV": 0.54, "emission_peak_if_radiative_eV": 0.61, "emission_width_at_300_K_eV": 0.25}}, "bader_charges": {"method": "Bader's partition of r²SCAN+rVV10's density in our DFT code, on VASP's structures and spins, in units of e. They are usually much smaller than formal charges.", "by_the_cell's_charge": {"0": {"guest": -0.9, "atom_that_it_replaces": -0.66, "nearest_neighbours": [{"element": "Mo", "count": 3, "mean_charge": 1.39, "in_the_perfect_crystal": 1.33}]}, "−1": {"guest": -0.96, "atom_that_it_replaces": -0.66, "nearest_neighbours": [{"element": "Mo", "count": 3, "mean_charge": 1.37, "in_the_perfect_crystal": 1.33}]}, "−2": {"guest": -1.04, "atom_that_it_replaces": -0.66, "nearest_neighbours": [{"element": "Mo", "count": 3, "mean_charge": 1.36, "in_the_perfect_crystal": 1.33}]}}}, "second_code": {"method": "Our DFT code repeated the stable states in r²SCAN+rVV10 as single points on VASP's structures and spins, with its own PAW files and its own energies of the elements. It then searched each for a lower electronic state, with the spin free and the atoms held. The structures, the band edges, any change in a larger supercell and any hydrogen-like estimate are taken from the first calculation, so those aren't checked.", "levels_above_valence_band": {"(0/−1)": {"VASP_eV": 0.64, "dft_eV": 0.64, "difference_as_percent_of_the_gap": -0.2}, "(−1/−2)": {"VASP_eV": 1.31, "dft_eV": 1.29, "difference_as_percent_of_the_gap": -2.0}}, "formation_energy_from_the_elements_in_mid_gap": {"VASP_eV": 3.76, "dft_eV": 3.8, "difference_as_percent": 0.9}, "search_by_charge": {"0": "It found no state more than 0.05 eV lower.", "−1": "It found no state more than 0.05 eV lower.", "−2": "It found no state more than 0.05 eV lower."}}, "g0w0": {"method": "Our DFT code ran G₀W₀ from r²SCAN, without spin–orbit coupling, on the host's own cell, with a k-mesh of 9×9×4, and on the defect's closed shells, with the supercell's 48 sites and one k-point. A closed shell's quasiparticle gives the level with the atoms held, and our own code corrects that for the cell's size, taking its charge as a point. It also adds the change that treating the layers as dielectric slabs makes to r²SCAN+rVV10's level in that cell. VASP's energy of the relaxation that follows is added where an electron leaves, and subtracted where one arrives. A level that takes several electrons at once is the mean of its steps. These levels weren't converged in the cell's size or checked against measurements, and a d or f level can depend strongly on the functional from which G₀W₀ starts.", "host's_gap_eV": 1.37, "levels": {"(0/−1)": {"r²SCAN+rVV10's_level_as_percent_of_HSE06's_gap": 45, "G₀W₀'s_level_above_its_valence_band_eV": 0.69, "as_percent_of_its_gap": 50, "steps": [{"from_charge": 0, "to_charge": -1, "G₀W₀'s_level_with_the_atoms_held_eV": 0.83, "r²SCAN+rVV10's_relaxation_energy_eV": 0.17, "change_in_a_larger_supercell_eV": 0.03}]}, "(−1/−2)": {"r²SCAN+rVV10's_level_as_percent_of_HSE06's_gap": 92, "G₀W₀'s_level_above_its_valence_band_eV": 1.29, "as_percent_of_its_gap": 94, "steps": [{"from_charge": -2, "to_charge": -1, "G₀W₀'s_level_with_the_atoms_held_eV": 1.13, "r²SCAN+rVV10's_relaxation_energy_eV": 0.1, "change_in_a_larger_supercell_eV": 0.07}]}}}}, "HSE06": {"method": {"name": "HSE06 supercell at one k-point, with the atoms relaxed from where r²SCAN+rVV10 left them after a search in PBEsol, and corrected for its size, with r²SCAN+rVV10's changes of energy in a larger supercell of 96 atoms at four k-points", "program": "Our DFT code, after the semilocal runs in VASP 6.6.1, with our own scripts for the search, the relaxations and the size correction", "known_error": "As it's run here, against 18 measured levels of s and p elements on a site (13 in Si or Ge), this method was 0.08 eV off on average, or 9% of the gap (36% at worst), and mostly too high, where guessing mid-gap is 32% off. That passed our mark. The tests of the method as it's run here weren't blind: the calculation, and our rules for which values count, were refined after results on those cases had been seen, though nothing was fitted to them."}, "values": {"host_band_gap_eV": 1.3, "stable_charges": [0, -1, -2], "further_charges_may_be_stable": true, "transition_levels": [{"charges": "0/-1", "above_valence_band_eV": 0.58, "below_conduction_band_eV": 0.71}, {"charges": "-1/-2", "above_valence_band_eV": 1.25, "below_conduction_band_eV": 0.04}]}}, "DD-RSH-CAM": {"method": {"name": "DD-RSH-CAM supercell at one k-point, with the atoms relaxed from where r²SCAN+rVV10 left them after a search in PBEsol, and corrected for its size, with r²SCAN+rVV10's changes of energy in a larger supercell of 96 atoms at four k-points", "program": "Our DFT code, after the semilocal runs in VASP 6.6.1, with our own scripts for the search, the relaxations and the size correction", "known_error": "As it's run here, against 16 measured levels of s and p elements on a site (13 in Si or Ge), this method was 0.10 eV off on average, or 10% of the gap (42% at worst), and mostly too high, where guessing mid-gap is 31% off. That passed our mark. It gave no value for 2 more. The tests of the method as it's run here weren't blind: the calculation, and our rules for which values count, were refined after results on those cases had been seen, though nothing was fitted to them."}, "values": {"host_band_gap_eV": 1.32, "stable_charges": [0, -1, -2], "further_charges_may_be_stable": true, "transition_levels": [{"charges": "0/-1", "above_valence_band_eV": 0.63, "below_conduction_band_eV": 0.69}, {"charges": "-1/-2", "above_valence_band_eV": 1.26, "below_conduction_band_eV": 0.06}]}}}, "formation_energy_from_the_elements_in_mid_gap": {"about": "The guest comes from its element at 0 K, and any atom that it replaces returns to its own, so no compound limits their chemical potentials. The Fermi level is in the middle of HSE06's gap, and each method has its own lowest charge there. The elements have r²SCAN's structures and magnetic orders in each method, but for weak moments and moves worth under 0.05 eV, and any change that r²SCAN found in a larger supercell is added in each. Unless it's noted otherwise, the r²SCAN and rev-vdW-DF2 values are VASP's, shifted by our DFT code's difference from it on single points in r²SCAN. The HSE06 value comes from the same code and supercells as its levels, with no dispersion forces. The rev-vdW-DF2 value comes from single points in VASP on r²SCAN's structures and spins, at each charge within 0.5 eV of the lowest in r²SCAN. HSE06's and rev-vdW-DF2's formation energies haven't been checked against measurements.", "r²SCAN+rVV10": {"program": "VASP, shifted towards our DFT code", "charge": -1, "energy_eV": 3.8}, "HSE06": {"program": "our DFT code", "charge": -1, "energy_eV": 3.82, "by_charge_with_fermi_level_at_valence_band_top_eV": {"0": 3.89, "−1": 4.47, "−2": 5.73}}, "rev-vdW-DF2": {"program": "VASP, shifted towards our DFT code", "charge": -1, "energy_eV": 3.75}, "agreement": {"on_the_sign": "they agree", "spread_eV": 0.07, "spread_as_percent_of_the_mean_size": 2}}, "explaining_quantities": {"about": "These are for the first supercell, and the charges that came out stable, except those whose energy is only an estimate. Each functional relaxes from the last one's structure, and stops once it's predicted to gain under 8 meV more (16 in r²SCAN, after its first step), so distances may be a few hundredths of an Å off its own minimum, or still the last one's. One k-point can split bonds that should be equal, by as much as 6% for a soft centre in a narrow gap, and so a splitting of that size doesn't show a real distortion. A guest's move off its site may be false too. Orbitals are Kohn–Sham ones at the supercell's one k-point, which misses the band edges, and count from that functional's own valence-band top with no correction for the cell's charge, so they aren't transition levels. The nearest atoms needn't all be bonded.", "host_band_edges_on_r²SCAN+rVV10's_structure_with_the_mean_potentials_aligned": {"r²SCAN+rVV10": {"valence_band_top_eV": 0.0, "conduction_band_bottom_eV": 1.03}, "HSE06": {"valence_band_top_eV": -0.29, "conduction_band_bottom_eV": 1.14}}, "host_static_permittivity_in_r²SCAN_principal_values": [5.9, 14.9, 14.9], "r²SCAN+rVV10": {"moments_and_shares": "within VASP's atomic spheres", "nearest_atoms_of_the_replaced_atom_Å": {"Mo": [2.4, 2.4, 2.4]}, "by_charge": {"0": {"no_atom_moved_in_this_functional": true, "nearest_atoms_Å": {"Mo": [2.02, 2.02, 2.02], "S": [2.48]}, "guest_off_its_site_Å": 0.75, "largest_move_of_a_host_atom_Å": 0.12, "the_cell's_moment_μB": 0, "highest_filled_orbital": {"eV": -0.52, "percent_on_the_guest": 2}, "lowest_empty_orbital": {"eV": 0.45, "percent_on_the_guest": 20}}, "-1": {"no_atom_moved_in_this_functional": true, "nearest_atoms_Å": {"Mo": [2.03, 2.03, 2.05]}, "guest_off_its_site_Å": 0.6, "largest_move_of_a_host_atom_Å": 0.15, "the_cell's_moment_μB": 1, "moment_on_the_guest_μB": 0.29, "highest_filled_orbital": {"eV": 0.04, "percent_on_the_guest": 17}, "lowest_empty_orbital": {"eV": 0.79, "percent_on_the_guest": 13}}, "-2": {"no_atom_moved_in_this_functional": true, "nearest_atoms_Å": {"Mo": [2.02, 2.02, 2.05]}, "guest_off_its_site_Å": 0.54, "largest_move_of_a_host_atom_Å": 0.18, "the_cell's_moment_μB": 0, "highest_filled_orbital": {"eV": 0.38, "percent_on_the_guest": 16}, "lowest_empty_orbital": {"eV": 1.18, "percent_on_the_guest": 0}}}}, "HSE06": {"moments_and_shares": "Hirshfeld's and Voronoi's, in our DFT code", "nearest_atoms_of_the_replaced_atom_Å": {"Mo": [2.39, 2.39, 2.39]}, "by_charge": {"0": {"no_atom_moved_in_this_functional": true, "nearest_atoms_Å": {"Mo": [2.01, 2.01, 2.02], "S": [2.44]}, "guest_off_its_site_Å": 0.75, "largest_move_of_a_host_atom_Å": 0.12, "the_cell's_moment_μB": 0, "highest_filled_orbital": {"eV": -0.58, "percent_on_the_guest": 3}, "lowest_empty_orbital": {"eV": 0.89, "percent_on_the_guest": 27}}, "-1": {"no_atom_moved_in_this_functional": true, "nearest_atoms_Å": {"Mo": [2.02, 2.02, 2.04]}, "guest_off_its_site_Å": 0.6, "largest_move_of_a_host_atom_Å": 0.15, "the_cell's_moment_μB": 1, "moment_on_the_guest_μB": 0.45, "highest_filled_orbital": {"eV": 0.02, "percent_on_the_guest": 23}, "lowest_empty_orbital": {"eV": 1.21, "percent_on_the_guest": 20}}, "-2": {"nearest_atoms_Å": {"Mo": [2.0, 2.0, 2.04]}, "guest_off_its_site_Å": 0.52, "largest_move_of_a_host_atom_Å": 0.19, "the_cell's_moment_μB": 0, "highest_filled_orbital": {"eV": 0.39, "percent_on_the_guest": 23}, "lowest_empty_orbital": {"eV": 1.51, "percent_on_the_guest": 1}}}}, "DD-RSH-CAM": {"moments_and_shares": "Hirshfeld's and Voronoi's, in our DFT code", "nearest_atoms_of_the_replaced_atom_Å": {"Mo": [2.39, 2.39, 2.39]}, "by_charge": {"0": {"no_atom_moved_in_this_functional": true, "nearest_atoms_Å": {"Mo": [2.01, 2.01, 2.01], "S": [2.44]}, "guest_off_its_site_Å": 0.75, "largest_move_of_a_host_atom_Å": 0.12, "the_cell's_moment_μB": 0, "highest_filled_orbital": {"eV": -0.56, "percent_on_the_guest": 3}, "lowest_empty_orbital": {"eV": 0.93, "percent_on_the_guest": 27}}, "-1": {"no_atom_moved_in_this_functional": true, "nearest_atoms_Å": {"Mo": [2.02, 2.02, 2.04]}, "guest_off_its_site_Å": 0.6, "largest_move_of_a_host_atom_Å": 0.15, "the_cell's_moment_μB": 1, "moment_on_the_guest_μB": 0.44, "highest_filled_orbital": {"eV": 0.05, "percent_on_the_guest": 23}, "lowest_empty_orbital": {"eV": 1.21, "percent_on_the_guest": 20}}, "-2": {"nearest_atoms_Å": {"Mo": [2.0, 2.0, 2.04]}, "guest_off_its_site_Å": 0.53, "largest_move_of_a_host_atom_Å": 0.19, "the_cell's_moment_μB": 0, "highest_filled_orbital": {"eV": 0.39, "percent_on_the_guest": 23}, "lowest_empty_orbital": {"eV": 1.53, "percent_on_the_guest": 1}}}}}, "structure": {"host": {"relaxed_in": "r²SCAN+rVV10", "relaxed_by": "our DFT code", "cell": {"a": 3.175, "c": 18.585}, "sites": [["Mo", "3a", 0, 0, 0], ["S", "3a", 0, 0, 0.2497], ["S", "3a", 0, 0, 0.417]], "starting_structure": "a measured one from the Crystallography Open Database"}, "defect_in_r²SCAN+rVV10": {"supercell_vectors_Å": [[6.351, -3.667, -6.195], [0.0, 7.333, -6.195], [6.351, 3.667, 6.195]], "the_16_nearest_atoms_from_the_guest_by_charge_Å": {"0": [["Mo", 1.58, 0.91, 0.86], ["Mo", -1.58, 0.91, 0.87], ["Mo", 0.0, -1.83, 0.86], ["S", 0.0, -0.01, 2.48], ["S", 3.14, 0.0, -0.73], ["S", -3.14, 0.0, -0.73], ["S", 1.56, 2.72, -0.73], ["S", -1.57, 2.72, -0.73], ["S", 1.57, -2.72, -0.73], ["S", -1.57, -2.72, -0.73], ["Mo", 0.0, 3.67, 0.81], ["Mo", 3.18, -1.84, 0.81], ["Mo", -3.18, -1.84, 0.81], ["S", 3.2, -0.01, 2.38], ["S", -3.2, -0.01, 2.38], ["S", 1.59, 2.78, 2.38]], "-1": [["Mo", -1.53, 0.88, 1.0], ["Mo", 1.53, 0.88, 1.0], ["Mo", 0.0, -1.78, 1.01], ["S", 0.0, -0.01, 2.66], ["S", 1.57, 2.71, -0.58], ["S", -1.57, 2.71, -0.58], ["S", 3.13, 0.0, -0.58], ["S", -3.13, 0.0, -0.58], ["S", 1.56, -2.72, -0.58], ["S", -1.56, -2.72, -0.58], ["Mo", 0.0, 3.66, 0.96], ["Mo", 3.18, -1.84, 0.96], ["Mo", -3.18, -1.84, 0.96], ["S", 1.59, 2.76, 2.52], ["S", -1.59, 2.76, 2.52], ["S", 3.18, -0.01, 2.52]], "-2": [["Mo", -1.5, 0.86, 1.05], ["Mo", 1.49, 0.86, 1.05], ["Mo", 0.0, -1.75, 1.06], ["S", 0.0, -0.01, 2.75], ["S", 1.55, -2.71, -0.53], ["S", -1.56, -2.71, -0.53], ["S", 1.57, 2.7, -0.53], ["S", -1.58, 2.7, -0.53], ["S", 3.14, 0.01, -0.52], ["S", -3.14, 0.01, -0.52], ["Mo", 0.0, 3.65, 1.02], ["Mo", 3.17, -1.83, 1.02], ["Mo", -3.17, -1.83, 1.02], ["S", -1.58, -0.91, -3.62], ["S", 1.58, -0.91, -3.63], ["S", 0.0, 1.83, -3.63]]}}}, "notes": {"on all the methods": ["Charges from 0 to −2 were calculated, in a supercell of 48 atoms whose images lie 9.6 Å apart. There, at one mean-value k-point, away from Γ, VASP relaxed 41 defect structures with PBEsol, and then, with r²SCAN+rVV10, the best at each charge that the defect held. A relaxation stops, often at its first step in the second functional, once it is predicted to gain under 4 meV more in the first or 8 meV in the second (16 after its first step), and that gain is counted. One that runs out of steps may have up to 50 meV left. The size correction (after Kumagai and Oba) uses a static permittivity of 5.9 to 14.9 by axis. That correction takes the crystal as uniform, and served for the search's comparisons of sites, structures and spins in PBEsol and r²SCAN+rVV10, and for relaxation energies. For the formation energies and levels it was then replaced, in each functional and supercell, by a like correction for a Gaussian charge in a stack of dielectric slabs, one for each layer, with 0.7 Å of vacuum between them and the same overall permittivities. That includes a dipole across the nearest gap between layers, whose size was matched to the far atoms' potentials. None of the tests against measurements used the slabs. Of the structures in PBEsol, 20 began from random distortions on the reported site, at charges of 0, −1 and −2. Where PBEsol left other forms near the best there, the lowest few were relaxed in r²SCAN+rVV10 too. That stage found no clearly lower state that is counted. Each of two sites of S had its own search through the charges. The numbers here are for the site S1, on which the defect costs least in r²SCAN+rVV10, to within 0.05 eV, at a charge of 0.", "Each layer's mean position in its plane was held, since in a supercell one defect can make whole layers slide, as it couldn't in a large crystal. No run was made at a positive charge, since the search stops where PBEsol shows no level of the defect's own for more holes, so such a state isn't ruled out. That near the conduction-band bottom, and at so high a charge, (−1/−2) may not lie in the gap at all, given the error of the correction for the cell's size.", "The levels on the other site are only for information, and are from r²SCAN+rVV10's energies in the first supercell, counted from HSE06's valence-band top. On S2 it costs 0.01 eV more in mid-gap, and has (0/−1) at 0.61 eV; (−1/−2) at 1.28 eV.", "Only the nearest neighbours are listed, so longer bonds may be left out.", "An element's sites are numbered in the order in which the structure lists them.", "Every value leaves out spin–orbit coupling, which in r²SCAN+rVV10 narrows the host's gap by 0.03 eV (3%).", "The host was relaxed with its symmetry kept. On a coarser k-mesh that both codes took, VASP's gap with the supercell's PAW files differs from our DFT code's in HSE06 by +0.014 eV (+1.0%), and in DD-RSH-CAM by +0.005 eV (+0.4%).", "DD-RSH-CAM's share of exact exchange comes from the electronic permittivity in r²SCAN, and wasn't made self-consistent. Fitted to the screening in the random-phase approximation on r²SCAN's bands, its inverse range is 1.39 Å⁻¹.", "The search can still miss a lower structure. In 91 settled defects of a random sample, twelve further random starting structures at each charge that they held lowered the least energy at some Fermi level by over 0.1 eV in 11, in r²SCAN's first supercell. The median of those falls was 0.4 eV (17% of the gap), and the largest 1.9 eV. Counting unstable charges too, 27 of 424 states fell by over 0.1 eV. This record's values include no such further random structures.", "To scale any error here, 0.1 eV is 7% of this crystal's gap in HSE06. The tests and other runs of ours that the methods' notes cite mostly used earlier builds of the programs."], "on r²SCAN+rVV10": ["Aligned by the mean electrostatic potential, HSE06's valence-band top lies 0.29 eV below r²SCAN+rVV10's, and its conduction-band bottom 0.11 eV above r²SCAN+rVV10's, whose gap is 1.03 eV with the supercell's settings. Unless it is said below, a deep level stays put while those edges move, so its depth changes by that edge's shift.", "With r²SCAN+rVV10, VASP also relaxed the states that are stable or nearly so in a larger supercell, of 96 atoms whose images lie 12.7 Å apart, and corrected them likewise. That changed their energies by −0.03 eV at 0, +0.01 eV at −1 and +0.07 eV at −2. In that cell they and the perfect crystal were last relaxed with four k-points in place of one, which by itself changed their energies by up to 0.01 eV. The results include those changes, while the structures and the relaxation that follows a capture are the first cell's. Any other charge takes the change of the nearest one that was repeated. Counting from the valence-band top, the first cell alone gave (0/−1) at 0.61 eV; (−1/−2) at 1.25 eV.", "At a charge of −2, it has 3 Mo at 2.02 to 2.05 Å, where S had 3 Mo at 2.40 Å, and lies 0.5 Å off the site. At a charge of −1, with one unpaired electron and 32% of the atoms' spin on one C, it has 3 Mo at 2.04 Å, where S had 3 Mo at 2.40 Å, and lies 0.6 Å off the site. At a charge of 0, it has 3 Mo at 2.02 Å, where S had 3 Mo at 2.40 Å, and lies 0.8 Å off the site.", "At a charge of 0 the defect can capture an electron from the conduction-band bottom, which frees 0.78 eV. The atoms then move, by 1.1 amu^½ Å in mass-weighted distance, and give 0.17 eV to phonons, so the emission peaks at 0.61 eV. By the forces that set off that motion, the phonons' mean energy is 52 meV, and so the Huang–Rhys factor is 3.3. That makes the band 0.22 eV wide at half its height in the cold, and 0.25 eV at 300 K. The two states' parabolas cross 0.54 eV up, which is the classical barrier to capture without light. Any error in HSE06's gap passes into these energies. Stiff modes rule the phonons' mean energy, so the Huang–Rhys factor is a lower bound. In our tests of an earlier version of this method in GaN, emission peaks were 0.15 to 0.9 eV too low, or 4 to 26% of its gap.", "The chemical potentials rest on energies at 0 K in r²SCAN+rVV10, by our DFT code, of the elements, the host and any competing phases, each relaxed within its symmetry and searched for lower magnetic states in small cells. Those phases were picked from lists of known and predicted crystals by earlier calculations and learned potentials' estimates, so one may have been missed. Unmeasured cells that seem to be only the host with a little of the guest weren't counted."], "on HSE06": ["Our DFT code then relaxed the perfect cell and three of the defect's structures in HSE06, on the same lattice but without dispersion forces. The perfect cell's atoms moved by up to 0.02 Å, which gained 0.12 eV, and the defect's structures were given the same moves beforehand. The valence-band top and the gap of 1.30 eV are HSE06's by our DFT code for the crystal's own cell, whose atoms were relaxed likewise, but on a k-mesh and with its symmetry kept. That narrowed the gap by 0.13 eV.", "At each structure's end our DFT code searched for a lower electronic state, with the net spin free. The atoms were held in that search, so it can miss a state that is lower only once they have moved. For the states that count it found none more than 0.03 eV lower.", "With r²SCAN+rVV10, VASP also relaxed the states that are stable or nearly so in a larger supercell, of 96 atoms whose images lie 12.7 Å apart, and corrected them likewise. That changed their energies by −0.03 eV at 0, +0.01 eV at −1 and +0.07 eV at −2. In that cell they and the perfect crystal were last relaxed with four k-points in place of one, which by itself changed their energies by up to 0.01 eV. HSE06 wasn't run in that cell, and its energies at those charges are given the same changes. Any other charge takes the change of the nearest one that was repeated.", "As the Fermi level rises through the gap, the defect's charge goes from 0 to −1, then −2. (0/−1) lies 0.58 eV above the valence-band top and 0.71 eV below the conduction-band bottom. (−1/−2) lies 1.25 eV above the valence-band top and 0.04 eV below the conduction-band bottom. No positive state was found to be stable in the gap.", "Counting from the valence-band top, the study from r²SCAN+rVV10's energies, in HSE06's gap of 1.43 eV on r²SCAN's structure, has (0/−1) at 0.64 eV; (−1/−2) at 1.32 eV.", "At a charge of −2, it has 3 Mo at 2.00 to 2.04 Å, where S had 3 Mo at 2.39 Å, and lies 0.5 Å off the site. At a charge of −1, with one unpaired electron and 39% of the atoms' spin on one C, it has 3 Mo at 2.03 Å, where S had 3 Mo at 2.39 Å, and lies 0.6 Å off the site. At a charge of 0, it has 3 Mo at 2.01 Å and 1 S at 2.44 Å, where S had 3 Mo at 2.39 Å, and lies 0.8 Å off the site.", "The defect's own relaxation in HSE06 gained 0.00 eV at 0, 0.00 eV at −1 and 0.01 eV at −2.", "At a charge of 0 the defect can capture an electron from the conduction-band bottom, which frees 0.71 eV. The atoms then move, by 1.1 amu^½ Å in mass-weighted distance, and give 0.19 eV to phonons, so the emission peaks at 0.53 eV. By the forces that set off that motion, the phonons' mean energy is 53 meV, and so the Huang–Rhys factor is 3.5. That makes the band 0.23 eV wide at half its height in the cold, and 0.27 eV at 300 K. The two states' parabolas cross 0.37 eV up, which is the classical barrier to capture without light. Any error in HSE06's gap passes into these energies. Stiff modes rule the phonons' mean energy, so the Huang–Rhys factor is a lower bound. This hybrid's light, as it's calculated here, wasn't checked against measurement."], "on DD-RSH-CAM": ["Our DFT code then relaxed the perfect cell and three of the defect's structures in DD-RSH-CAM, on the same lattice but without dispersion forces. The perfect cell's atoms moved by up to 0.02 Å, which gained 0.13 eV, and the defect's structures were given the same moves beforehand. The valence-band top and the gap of 1.32 eV are DD-RSH-CAM's by our DFT code for the crystal's own cell, whose atoms were relaxed likewise, but on a k-mesh and with its symmetry kept. That narrowed the gap by 0.13 eV. DD-RSH-CAM's share of exact exchange falls from 100% at short range to 8% at long range, which is the inverse of the crystal's electronic permittivity, and is half way between at 0.3 Å. Where a band edge is made of d levels whose shell isn't full, DD-RSH-CAM's gap can be far too wide: by 1 to 3 eV in the monoxides from MnO to NiO (Liu et al., 2020, J. Phys.: Condens. Matter 32, 015502). In our tests it is 0.7 eV too wide in TiO₂, whose shell is empty, and in LiCoO₂, whose cobalt has no moment, it is 6.5 eV where HSE06 gives 4.2.", "At each structure's end our DFT code searched for a lower electronic state, with the net spin free. The atoms were held in that search, so it can miss a state that is lower only once they have moved. For the states that count it found none more than 0.03 eV lower.", "With r²SCAN+rVV10, VASP also relaxed the states that are stable or nearly so in a larger supercell, of 96 atoms whose images lie 12.7 Å apart, and corrected them likewise. That changed their energies by −0.03 eV at 0, +0.01 eV at −1 and +0.07 eV at −2. In that cell they and the perfect crystal were last relaxed with four k-points in place of one, which by itself changed their energies by up to 0.01 eV. DD-RSH-CAM wasn't run in that cell, and its energies at those charges are given the same changes. Any other charge takes the change of the nearest one that was repeated.", "As the Fermi level rises through the gap, the defect's charge goes from 0 to −1, then −2. (0/−1) lies 0.63 eV above the valence-band top and 0.69 eV below the conduction-band bottom. (−1/−2) lies 1.26 eV above the valence-band top and 0.06 eV below the conduction-band bottom. No positive state was found to be stable in the gap.", "Counting from the valence-band top, the study from r²SCAN+rVV10's energies, in HSE06's gap of 1.4 eV, has (0/−1) at 0.64 eV; (−1/−2) at 1.32 eV. That puts (0/−1) 0.78 eV and (−1/−2) 0.11 eV below HSE06's conduction-band bottom.", "At a charge of −2, it has 3 Mo at 2.00 to 2.04 Å, where S had 3 Mo at 2.39 Å, and lies 0.5 Å off the site. At a charge of −1, with one unpaired electron and 38% of the atoms' spin on one C, it has 3 Mo at 2.03 Å, where S had 3 Mo at 2.39 Å, and lies 0.6 Å off the site. At a charge of 0, it has 3 Mo at 2.01 Å and 1 S at 2.44 Å, where S had 3 Mo at 2.39 Å, and lies 0.8 Å off the site.", "The defect's own relaxation in DD-RSH-CAM gained 0.00 eV at 0, 0.00 eV at −1 and 0.00 eV at −2.", "At a charge of 0 the defect can capture an electron from the conduction-band bottom, which frees 0.69 eV. The atoms then move, by 1.1 amu^½ Å in mass-weighted distance, and give 0.18 eV to phonons, so the emission peaks at 0.51 eV. By the forces that set off that motion, the phonons' mean energy is 52 meV, and so the Huang–Rhys factor is 3.4. That makes the band 0.23 eV wide at half its height in the cold, and 0.26 eV at 300 K. The two states' parabolas cross 0.36 eV up, which is the classical barrier to capture without light. Any error in DD-RSH-CAM's gap passes into these energies. Stiff modes rule the phonons' mean energy, so the Huang–Rhys factor is a lower bound. This hybrid's light, as it's calculated here, wasn't checked against measurement."]}, "run_times": ["HSE06 single point, with a search for lower states, in our DFT code, 2 runs (48 atoms): 204 to 719 s each on 8 vCPUs (AMD EPYC, Intel Xeon).", "HSE06 relaxation, with a search for lower states, in our DFT code, 4 runs (48 atoms): 220 to 520 s each on 8 vCPUs (AMD EPYC, Intel Xeon).", "HSE06 band edges of the host in our DFT code, 2 runs (3 atoms): 21 to 24 s each on 16 vCPUs (Intel Xeon).", "HSE06 relaxation of the host's own cell in our DFT code (3 atoms): 12 s on 8 vCPUs (AMD EPYC).", "DD-RSH-CAM single point, with a search for lower states, in our DFT code, 2 runs (48 atoms): 348 to 2,020 s each on 8 vCPUs (Intel Xeon).", "DD-RSH-CAM relaxation, with a search for lower states, in our DFT code, 4 runs (48 atoms): 122 to 750 s each on 8 vCPUs (AMD EPYC, Intel Xeon).", "DD-RSH-CAM band edges of the host in our DFT code, 2 runs (3 atoms): 17 to 25 s each on 16 vCPUs (AMD EPYC, Intel Xeon).", "DD-RSH-CAM relaxation of the host's own cell in our DFT code (3 atoms): 15 s on 8 vCPUs (Intel Xeon).", "HSE06 single point of a reference in our DFT code, 2 runs (4 to 32 atoms): 16 to 67 s each on 8 vCPUs (AMD EPYC).", "r²SCAN+rVV10 single point, with a search for lower states, in our DFT code, 4 runs (48 atoms): 47 to 383 s each on 8 vCPUs (AMD EPYC, Intel Xeon).", "r²SCAN+rVV10 single point of a reference in our DFT code, 2 runs (4 to 32 atoms): 9 to 10 s each on 8 vCPUs (Intel Xeon).", "G₀W₀ of the host in our DFT code (3 atoms): 116 s on 16 vCPUs (Intel Xeon).", "G₀W₀ of a doped supercell in our DFT code, 2 runs (48 atoms): 42 to 86 s each on 16 vCPUs (AMD EPYC, Intel Xeon)."]}